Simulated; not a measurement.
{"formula": "Ra3Cr2H12", "space_group": "P-3m1", "property": "refractive index and optical absorption", "method": {"name": "r²SCAN by independent particles, moved to HSE06's gap, without excitons, local fields, phonons or spin–orbit coupling", "program": "dft", "known_error": "We have no test on magnets, and in our tests on 54 other crystals with direct gaps over 1.2 eV, it missed the refractive index measured below the gap by 3% on average."}, "notes": ["In a magnet one shift for all transitions is crude, and those within an ion's own shell, which colour many such crystals, are missing.", "HSE06 can open a false gap in a magnetic chalcogenide, pnictide or intermetallic compound of V, Cr, Fe, Co or Ni that is really a metal, or make a real gap far too wide: in one of our tests three times the measured one.", "The onsets share the error of HSE06's gap. In our tests on 44 magnetic insulators of 3d metals, HSE06 missed the measured gap, mostly an edge of absorption, by 0.7 eV on average, and was usually too wide.", "The remaining notes are on the crystal's structure and ground state.", "Nearly all the compounds of Ra from which the hull is built are copies of like elements' compounds, so a missing competing phase is likelier than usual.", "r²SCAN can choose the wrong magnetic order, or give one to a crystal that really has none."], "caution": "Some of these results are doubtful; see the notes after them.", "structure": {"cell": {"a": 5.602, "c": 9.383}, "sites": [["Ra", "1a", 0, 0, 0], ["Ra", "2d", "1/3", "2/3", 0.3631], ["Cr", "2d", "1/3", "2/3", 0.7602], ["H", "6i", 0.1907, 0.8093, 0.6479], ["H", "6i", 0.4816, 0.5184, 0.8609]], "relaxed_in": "r²SCAN", "starting_structure": "a guess, made by putting other elements into a known structure and scaling its cell"}, "values": {"refractive_index_at_long_wavelengths": 1.88, "electronic_permittivity": 3.53, "refractive_index_at_589_nm": 1.92, "refractive_index_at_589_nm_by_polarisation": {"across c": 1.93, "along c": 1.91}, "birefringence_at_long_wavelengths": 0.013, "birefringence_at_589_nm": 0.014, "abbe_number": 27, "onset_of_direct_absorption_at_1_per_μm_eV": 4.61, "onset_above_band_gap_eV": 0.15, "onset_of_direct_absorption_at_10_per_μm_eV": 5.26, "direct_absorption_at_589_nm_per_μm": 0, "efficiency_of_an_ideal_solar_cell_0.5_μm_thick_by_direct_absorption_percent": 0.0}, "ground_state": {"method": "r²SCAN", "program": "dft", "energy_above_hull_meV_per_atom": 0, "magnetic_order": "antiferromagnetic"}, "notes_on_the_results": {"notes": ["Every transition is moved up by 1.39 eV, which makes the least direct gap 4.52 eV, as in HSE06. The band gap in HSE06 is 4.46 eV, and without phonons nothing is absorbed between the two.", "The transition across r²SCAN's least direct gap is weak: its Kane energy 2|p|²/m is 0.01 eV, as a mean over polarisations (0.02 across c and 0.00 along c). That is summed over the 2 transitions within about 0.03 eV of the lowest. The first transition at that point whose mean Kane energy is 1 eV or more lies 0.77 eV higher.", "Some polarisation reaches 1 per μm at 4.58 eV, and at 4.69 eV all of them do, a spread of 0.11 eV. By axis, it is first reached at 4.60 eV across c and 4.62 eV along c.", "Up to 12 eV, the mean ε₂, smoothed by 0.1 eV, has peaks of 4.0 at 5.8 eV and 4.6 at 8.9 eV.", "The order of its spins splits polarisations that the given structure makes alike, so the spread of the onsets is unsure, and the birefringence may owe something to that order.", "The remaining notes are on the crystal's structure and ground state.", "Without a U, the gap in r²SCAN of a compound with moments on an open d shell can be several times too narrow."]}, "run_times": {"this_property": ["HSE06 single point with band energies (34 atoms, 9 k-points, bands at 8 k-points, spin-polarised): 63 s on 32 vCPUs (Intel Xeon).", "r²SCAN single point with independent-particle optics, 2 runs (34 atoms, 96 k-points, spin-polarised): 90 s (1 k-point for the optics, 105 empty bands) and 75 min (157 empty bands, k·p interpolation between the k-points) on 16 vCPUs (Intel Xeon).", "Together these used 21 vCPU-hours."]}}